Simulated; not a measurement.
{"formula": "SrH2", "space_group": "Pnma", "property": "relaxed structure and ground state", "method": {"name": "PBE", "program": "VASP 6.6.1", "in_general": "The crystal is relaxed with density functional theory in VASP, a plane-wave PAW code, using PBE, a GGA functional, with spin. DFT starts from a learned potential's guess (PET-MAD or PET-OMat) where that lies near the starting structure, and from the starting structure too where the guess goes far. A few collinear magnetic orders are tried wherever a moment survives, and the relaxation keeps the starting symmetry unless such an order lowers it. All this is at 0 K, for perfectly ordered crystals, without zero-point energy, spin–orbit coupling, a Hubbard U or long-range dispersion forces. VASP gives the energies, forces and stresses, and our own optimiser moves the atoms and the cell, with the stress corrected for the finite cutoff."}, "values": {"volume_Å3_per_atom": 14.94, "density_g_per_cm3": 3.32, "formation_energy_eV_per_atom": -0.541, "band_gap_eV": 3.13, "least_direct_gap_eV": 3.85, "magnetic_order": "none"}, "structure": {"cell": {"a": 6.365, "b": 3.861, "c": 7.297}, "sites": [["Sr", "4c", 0.2393, 0.25, 0.1105], ["H", "4c", 0.3552, 0.25, 0.4274], ["H", "4c", 0.4735, 0.25, 0.8218]], "relaxed_in": "PBE", "starting_structure": "a measured one, of the deuterated compound, from the Crystallography Open Database", "before_relaxation": {"space_group": "Pnma", "cell": {"a": 6.361, "b": 3.857, "c": 7.303}, "sites": [["Sr", "4c", 0.2393, 0.25, 0.1105], ["H", "4c", 0.37, 0.25, 0.42], ["H", "4c", 0.45, 0.25, 0.83]]}}, "measured": ["Measured at 293 K: a = 6.361 Å, b = 3.857 Å and c = 7.303 Å (European Journal of Solid State and Inorganic Chemistry 33, 453, 1996; COD 4030810). That crystal had deuterium in place of hydrogen. The relaxed volume is 0.1% larger. In the measured cell, the relaxed fractional coordinates put every atom but H within 0.01 Å of its measured place, and every H within 0.17 Å."], "notes_on_the_results": {"notes": ["Relaxed SrH₂: space group Pnma, 12 atoms in the primitive cell, 14.94 Å³ per atom, 3.32 g/cm³", "Neighbours: Sr has 9 H at 2.42 to 2.82 Å. H1 has 4 Sr (2 at 2.42, 1 at 2.43 and 1 at 2.46 Å). H2 has 5 Sr (1 at 2.58, 2 at 2.70 and 2 at 2.82 Å). The shortest Sr–Sr distance is 3.78 Å.", "DFT ends in this structure both from the starting structure and from a learned potential's guess.", "Formation energy: −0.541 eV per atom, from fcc Sr (space group Fm-3m) and H₂ molecules.", "Magnetism: no moments survive from a start with parallel spins.", "Band gap (PBE): 3.13 eV, indirect, from Γ to a point near k = (0.46, 0.37, 0). The least direct gap is 3.85 eV, at a point near k = (0, 0, 0.28). Here k is in the reciprocal axes of the conventional cell."]}, "run_times": {"this_calculation": ["VASP, PBE single point, 3 runs (12 atoms): from 21 s (108 k-points) to 29 s (45 k-points, spin-polarised, light settings) on 16 vCPUs, summing to 72 s.", "The learned potential PET-OMat, finite-difference Hessian to precondition DFT's relaxation, 2 runs (12 atoms): 7 to 8 s each on 4 vCPUs (Intel Xeon).", "VASP, PBE relaxation, 2 runs (12 atoms): 41 s (45 k-points, 3 steps) and 43 s (24 k-points, 4 steps) on 16 vCPUs.", "VASP, PBE single point with band energies (12 atoms, 54 k-points, bands at 119 k-points): 48 s on 16 vCPUs (AMD EPYC).", "Together these used 55 vCPU-minutes."]}}